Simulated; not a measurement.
{"material": "amorphous SiO₂/largely crystalline HfO₂ with an oxide layer of 75% Ca and 25% Nb", "family": "dipole layers between amorphous silica and largely crystalline hafnia", "design": {"dopant": "Nb", "codopant": "Ca", "share": 75}, "added_cations_1e14_per_cm2": {"Ca": 5.44, "Nb": 1.81}, "method": "Learned potentials made this structure. NEP89 quenched the two films, and PET-MAD relaxed them, and then, with every mass set to 25 u, melted the middle of the stack at 5000 K, held it at 3200 K for 4.5 ps, cooled it to 1400 K in 9 ps and then to 100 K, and relaxed it. r²SCAN at 500 eV (PAW, Γ point, dipole correction) then relaxed it for up to 12 steps, towards 0.12 eV/Å. Atoms tagged 0 stayed where the potentials put them, and those tagged 2 moved as one body. The undoped stacks' and crystalline oxides' values were calculated beforehand in the DFT code, with the same PAW files. A threshold shift is the vacuum step of a blank, which is the same stack with a layer of HfO₂, less this stack's.", "check_against_measurements": "This method missed its check: for six elements, differences between mean shifts were 0.32 V off, where 0.25 was allowed and predicting no change gives 0.44. That supports a large change's direction, and not its size. The other quantities are unchecked. No measured shift was compared for Ca. No measured shift was compared for Nb.", "limits": "There is no silicon channel, gate metal or fixed charge, and the layer was put at the interface by hand. The potentials have no explicit long-range electrostatics. PET-MAD's energies favour large dipoles more than r²SCAN's do, so it probably exaggerates differences between layers. The slab's free faces can set its gap. The melt's height is fixed by an assumed volume for each oxide, which the added thickness mostly repeats.", "note": "This is one small glass. Its step scatters from glass to glass by 0.6 to 1.2 V, depending on the layer, so only the mean of many is a prediction. A state's shares are as the DFT code divides it among the atoms, and another division would give other shares.", "zero_of_the_shifts": "The blank only adds HfO₂ to HfO₂, which should shift nothing, yet its vacuum step lies 0.26 ± 0.05 V from that of the stack with no layer, for an unknown cause. So the zero of these shifts is unsure by about that much, and those from the blank were mostly more negative than the measured ones.", "threshold_shift_of_all_cells_V": {"mean": -0.777, "standard_error": 0.077, "cells": 128, "mean_from_the_stack_with_no_layer": -0.513}, "r2SCAN": {"vacuum_step_hafnia_less_silica_eV": -0.494, "slab_gap_eV": 3.138, "highest_filled_state_shares": {"O": 0.96, "Si": 0.0, "Hf": 0.04, "Nb": 0.0, "Ca": 0.0}, "lowest_empty_state_shares": {"O": 0.33, "Si": 0.01, "Hf": 0.06, "Nb": 0.6, "Ca": 0.0}, "threshold_shift_V": -1.065, "largest_force_left_eV_per_angstrom": 0.038, "dopants": {"Ca": {"effective_coordination_number": 4.82, "oxygen_bond_angstrom": 2.382, "share_of_its_oxygens_on_Si": 0.59, "share_of_its_oxygens_on_Hf": 0.41}, "Nb": {"effective_coordination_number": 5.46, "oxygen_bond_angstrom": 1.982, "share_of_its_oxygens_on_Si": 0.2, "share_of_its_oxygens_on_Hf": 0.7}}, "Si_O_Si_bridges": 39, "oxygens_on_one_Si": 18, "O_O_bonds": 0}, "structure_from_the_learned_potentials": {"cell_angstrom": [10.5, 10.5, 29.0], "elements": "O O Si O O O O Si Si O O Si O O O Si O O Si Si Si O O Si O O O Si O O Si Si O O O O O Si Si O O O Si Si O O Si O O Si O O O O O O O O O Si O Si Si O O O O Si Si O O Si O Hf O Hf O Hf Hf O O Hf Hf O O O O Hf O O O O O O O Hf O Hf O Hf O Hf O O Hf O O Hf O O O Hf O Hf O O O O O Hf O O O Hf O O O O Hf Hf O Hf Hf Hf O O O Hf O O O O O Hf Nb Ca Ca Ca O O O Nb O Ca Ca O Ca O O O O O O", "tags": "0111010001010011100100100000110011000100101011101110101000011010111101111122111211212222112221121111121221112222222211111211121212211212222112221111111111111111111", "positions_angstrom": [[2.293, 9.936, 7.294], [7.307, 0.588, 10.502], [6.594, 7.932, 11.864], [0.978, 8.457, 11.982], [10.026, 10.475, 7.499], [3.13, 2.353, 15.008], [7.614, 9.796, 6.19], [3.198, 8.731, 6.699], [0.568, 2.601, 8.767], [2.903, 5.232, 11.11], [9.346, 1.275, 5.402], [3.441, 1.186, 11.213], [1.461, 1.271, 8.774], [9.196, 4.045, 5.533], [3.78, 1.157, 12.815], [6.717, 5.765, 9.809], [7.793, 9.063, 12.154], [6.15, 9.936, 8.346], [1.002, 10.329, 8.193], [9.57, 4.694, 10.252], [3.392, 6.002, 7.575], [3.493, 7.612, 7.852], [9.312, 4.632, 11.822], [0.441, 7.893, 5.899], [5.853, 1.203, 6.384], [0.282, 7.858, 7.54], [1.754, 5.787, 7.642], [6.083, 5.442, 6.841], [8.069, 4.822, 9.604], [4.623, 0.408, 10.375], [0.398, 6.431, 8.351], [9.341, 2.633, 6.322], [5.806, 4.802, 10.689], [3.562, 2.716, 10.63], [2.081, 8.043, 5.627], [0.166, 2.857, 7.225], [4.703, 9.292, 6.217], [3.059, 4.158, 9.924], [6.062, 10.117, 6.729], [10.09, 9.16, 5.318], [6.342, 10.286, 15.27], [6.029, 2.026, 8.845], [2.476, 1.43, 13.836], [9.2, 10.286, 6.094], [0.814, 9.381, 9.501], [1.642, 3.701, 9.27], [5.528, 2.635, 17.734], [9.614, 5.577, 7.755], [1.274, 1.112, 17.046], [6.206, 9.094, 16.319], [9.841, 3.087, 9.762], [6.267, 6.156, 8.284], [5.114, 8.409, 11.68], [4.55, 5.86, 6.374], [9.029, 5.807, 15.479], [10.116, 6.56, 5.387], [7.469, 5.895, 6.068], [5.995, 3.833, 6.845], [8.076, 2.392, 7.302], [5.98, 0.519, 9.536], [9.855, 0.044, 11.385], [9.087, 5.544, 6.178], [8.27, 0.05, 11.751], [3.85, 4.76, 8.545], [1.735, 0.097, 14.472], [2.067, 0.314, 11.185], [7.197, 7.124, 10.572], [0.803, 9.772, 11.09], [6.465, 2.39, 7.327], [8.01, 1.207, 12.875], [0.092, 5.997, 9.902], [5.618, 6.613, 14.303], [6.748, 4.393, 20.046], [10.046, 2.061, 17.162], [4.776, 0.502, 21.673], [8.268, 1.764, 23.252], [1.716, 7.82, 15.055], [0.63, 5.152, 15.727], [4.831, 5.369, 19.445], [6.514, 2.915, 23.681], [4.092, 6.465, 13.818], [7.465, 1.402, 14.9], [10.014, 4.35, 22.149], [0.974, 3.548, 18.118], [4.775, 5.752, 21.667], [10.021, 0.474, 23.626], [1.264, 0.507, 21.668], [4.77, 7.012, 23.249], [3.159, 9.385, 19.945], [9.085, 1.167, 18.817], [10.023, 8.165, 23.679], [8.271, 8.48, 21.866], [4.772, 8.479, 21.86], [6.212, 6.956, 19.832], [8.969, 7.66, 18.997], [4.768, 1.764, 23.252], [8.522, 3.479, 17.77], [1.09, 5.179, 19.362], [6.769, 6.981, 13.209], [7.432, 4.48, 16.143], [0.24, 3.242, 15.622], [1.265, 1.765, 23.25], [5.641, 7.764, 15.522], [1.264, 3.232, 21.859], [1.267, 7.015, 23.246], [0.863, 5.352, 13.805], [4.028, 2.102, 17.8], [2.467, 2.772, 16.842], [6.524, 0.474, 23.623], [4.767, 3.226, 21.857], [3.017, 5.722, 23.611], [10.02, 9.602, 22.152], [8.263, 5.758, 21.668], [3.016, 4.345, 22.146], [8.265, 3.231, 21.861], [1.259, 5.755, 21.666], [6.71, 9.566, 19.914], [9.704, 4.588, 19.999], [5.451, 4.284, 17.825], [8.506, 9.676, 18.98], [4.118, 6.928, 18.508], [3.018, 8.162, 23.677], [2.999, 4.611, 19.931], [8.074, 2.752, 19.569], [0.112, 6.218, 17.455], [6.518, 5.722, 23.625], [10.293, 9.12, 17.506], [6.518, 8.164, 23.682], [4.943, 8.63, 19.337], [6.523, 9.598, 22.154], [8.276, 0.507, 21.67], [1.349, 8.957, 19.089], [7.983, 6.099, 19.608], [6.516, 4.349, 22.151], [9.051, 0.919, 15.863], [10.015, 2.916, 23.679], [3.018, 0.473, 23.619], [8.269, 7.012, 23.253], [3.017, 2.914, 23.677], [2.533, 4.848, 16.286], [10.176, 9.614, 20.069], [1.27, 8.482, 21.855], [10.014, 5.724, 23.621], [3.021, 9.598, 22.152], [9.151, 7.34, 16.865], [9.982, 7.041, 13.17], [7.156, 3.141, 10.994], [3.164, 7.417, 11.914], [6.344, 2.489, 16.314], [2.27, 9.022, 17.216], [5.14, 9.329, 17.507], [1.038, 9.319, 15.806], [9.764, 8.283, 15.269], [2.91, 4.392, 13.285], [10.034, 3.204, 13.372], [1.448, 7.097, 19.338], [3.441, 7.087, 16.334], [1.543, 2.433, 13.0], [5.996, 5.265, 15.082], [8.073, 3.324, 14.627], [6.406, 1.981, 18.934], [7.648, 8.847, 17.111], [7.709, 6.056, 17.55]]}, "structure_after_r2SCAN": {"cell_angstrom": [10.5, 10.5, 29.0], "elements": "O O Si O O O O Si Si O O Si O O O Si O O Si Si Si O O Si O O O Si O O Si Si O O O O O Si Si O O O Si Si O O Si O O Si O O O O O O O O O Si O Si Si O O O O Si Si O O Si O Hf O Hf O Hf Hf O O Hf Hf O O O O Hf O O O O O O O Hf O Hf O Hf O Hf O O Hf O O Hf O O O Hf O Hf O O O O O Hf O O O Hf O O O O Hf Hf O Hf Hf Hf O O O Hf O O O O O Hf Nb Ca Ca Ca O O O Nb O Ca Ca O Ca O O O O O O", "tags": "0111010001010011100100100000110011000100101011101110101000011010111101111122111211212222112221121111121221112222222211111211121212211212222112221111111111111111111", "positions_angstrom": [[2.293, 9.936, 7.294], [7.395, 0.632, 10.424], [6.742, 7.976, 11.777], [1.047, 8.476, 11.968], [10.026, 10.475, 7.499], [3.504, 2.408, 14.88], [7.614, 9.796, 6.19], [3.198, 8.731, 6.699], [0.568, 2.601, 8.767], [2.987, 5.237, 11.095], [9.346, 1.275, 5.402], [3.536, 1.186, 11.138], [1.461, 1.271, 8.774], [9.196, 4.045, 5.533], [4.032, 1.158, 12.695], [6.761, 5.795, 9.802], [7.909, 9.133, 12.043], [6.15, 9.936, 8.346], [1.002, 10.329, 8.193], [9.586, 4.71, 10.225], [3.392, 6.002, 7.575], [3.493, 7.612, 7.852], [9.359, 4.698, 11.802], [0.441, 7.893, 5.899], [5.853, 1.203, 6.384], [0.282, 7.858, 7.54], [1.754, 5.787, 7.642], [6.083, 5.442, 6.841], [8.084, 4.814, 9.592], [4.668, 0.358, 10.308], [0.398, 6.431, 8.351], [9.341, 2.633, 6.322], [5.889, 4.881, 10.77], [3.637, 2.706, 10.534], [2.081, 8.043, 5.627], [0.166, 2.857, 7.225], [4.703, 9.292, 6.217], [3.076, 4.156, 9.917], [6.062, 10.117, 6.729], [10.09, 9.16, 5.318], [6.747, 10.324, 15.064], [6.029, 2.026, 8.845], [2.793, 1.492, 13.747], [9.2, 10.286, 6.094], [0.87, 9.366, 9.488], [1.642, 3.704, 9.286], [5.951, 2.717, 17.619], [9.614, 5.577, 7.755], [1.709, 1.255, 16.959], [6.617, 9.158, 16.141], [9.852, 3.092, 9.773], [6.267, 6.156, 8.284], [5.235, 8.387, 11.695], [4.55, 5.86, 6.374], [9.408, 5.876, 15.274], [10.116, 6.56, 5.387], [7.469, 5.895, 6.068], [5.995, 3.833, 6.845], [8.076, 2.392, 7.302], [6.036, 0.531, 9.519], [9.972, 0.106, 11.313], [9.087, 5.544, 6.178], [8.384, 0.115, 11.649], [3.85, 4.76, 8.545], [2.046, 0.158, 14.337], [2.166, 0.311, 11.167], [7.298, 7.188, 10.454], [0.896, 9.782, 11.068], [6.465, 2.39, 7.327], [8.146, 1.303, 12.737], [0.099, 6.021, 9.899], [5.975, 6.626, 14.207], [7.231, 4.516, 19.849], [10.477, 2.167, 16.981], [5.264, 0.662, 21.466], [8.756, 1.924, 23.045], [2.131, 7.809, 14.851], [1.038, 5.274, 15.524], [5.32, 5.505, 19.268], [7.002, 3.075, 23.474], [4.435, 6.476, 13.782], [7.853, 1.466, 14.798], [10.502, 4.509, 21.943], [1.418, 3.709, 17.945], [5.263, 5.912, 21.461], [10.509, 0.633, 23.419], [1.753, 0.667, 21.462], [5.258, 7.171, 23.042], [3.631, 9.513, 19.741], [9.516, 1.266, 18.617], [10.512, 8.324, 23.472], [8.759, 8.64, 21.659], [5.261, 8.638, 21.654], [6.712, 7.082, 19.636], [9.424, 7.766, 18.785], [5.257, 1.924, 23.045], [8.954, 3.587, 17.631], [1.574, 5.33, 19.182], [7.082, 6.996, 13.072], [7.845, 4.539, 16.014], [0.628, 3.371, 15.462], [1.754, 1.924, 23.044], [6.052, 7.798, 15.398], [1.753, 3.391, 21.653], [1.755, 7.175, 23.039], [1.187, 5.425, 13.589], [4.451, 2.192, 17.683], [2.9, 2.885, 16.726], [7.013, 0.633, 23.417], [5.256, 3.386, 21.65], [3.506, 5.882, 23.404], [10.509, 9.761, 21.946], [8.752, 5.917, 21.462], [3.505, 4.505, 21.94], [8.754, 3.39, 21.655], [1.748, 5.915, 21.459], [7.192, 9.698, 19.718], [10.192, 4.748, 19.806], [5.898, 4.368, 17.661], [8.974, 9.774, 18.767], [4.602, 7.051, 18.334], [3.506, 8.322, 23.47], [3.482, 4.759, 19.734], [8.522, 2.83, 19.425], [0.539, 6.35, 17.233], [7.007, 5.882, 23.418], [10.717, 9.204, 17.278], [7.006, 8.323, 23.476], [5.424, 8.751, 19.165], [7.012, 9.757, 21.948], [8.764, 0.666, 21.464], [1.833, 9.114, 18.864], [8.474, 6.199, 19.408], [7.005, 4.508, 21.945], [9.493, 1.01, 15.679], [10.504, 3.076, 23.472], [3.506, 0.632, 23.413], [8.758, 7.172, 23.046], [3.505, 3.073, 23.47], [2.945, 4.935, 16.049], [10.647, 9.733, 19.848], [1.758, 8.641, 21.648], [10.503, 5.883, 23.414], [3.509, 9.757, 21.945], [9.551, 7.424, 16.668], [10.039, 6.936, 13.012], [7.232, 3.204, 11.129], [3.243, 7.46, 12.077], [6.764, 2.524, 16.208], [2.698, 9.109, 16.975], [5.581, 9.453, 17.336], [1.423, 9.307, 15.585], [10.152, 8.324, 15.049], [3.273, 4.423, 13.239], [10.378, 3.313, 13.233], [1.928, 7.246, 19.081], [3.841, 7.157, 16.199], [1.866, 2.497, 12.91], [6.385, 5.27, 14.944], [8.454, 3.382, 14.488], [6.841, 2.091, 18.821], [8.073, 8.932, 16.908], [8.129, 6.152, 17.357]]}, "run_times": ["melt and quench of 2 cells with the learned potential PET-MAD, 64 runs (163 atoms): 3,437 to 7,328 s each on 4 vCPUs (AMD EPYC).", "r²SCAN relaxation, 128 runs (163 atoms): 124 to 927 s each on 16 vCPUs (AMD EPYC, Intel Xeon).", "HSE06 single point, 4 runs (163 atoms): 582 to 1,084 s each on 16 vCPUs (AMD EPYC, Intel Xeon)."]}